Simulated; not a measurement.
{"formula": "Ce2I3Cl", "space_group": "C2/m", "property": "a calculation that gave no result", "of": {"calculation": "relaxation and ground state"}, "method": {"name": "r²SCAN+rVV10", "program": "dft"}, "structure": {"cell": {"a": 20.333, "b": 4.198, "c": 14.484, "beta": 125.49}, "sites": [["Ce", "4i", 0.2405, 0, 0.1067], ["Ce", "4i", 0.2562, 0, 0.6181], ["I", "4i", 0.1198, 0, 0.186], ["I", "4i", 0.3821, 0, 0.5517], ["I", "4i", 0.3869, 0, 0.0819], ["Cl", "4i", 0.1745, 0, 0.7285]], "relaxed_in": null, "starting_structure": "a calculated one from the Alexandria database"}, "notes_on_the_results": {"notes": ["The electrons settled in another state when the bands were calculated."]}, "run_times": {"relaxation_and_ground_state": ["The learned potential PET-MAD, first guess at the structure, which DFT may not use (12 atoms): 12 s on 4 vCPUs (Intel Xeon).", "r²SCAN+rVV10 single point, 2 runs (12 atoms, 24 k-points, spin-polarised): 16 min each on 4 vCPUs (Intel Xeon).", "r²SCAN+rVV10 single point, 25 runs (spin-polarised): from 62 s (12 atoms, 40 k-points, light settings) to 11 min (12 atoms, 81 k-points, light settings) on 16 vCPUs (Intel Xeon), summing to 1.9 h.", "r²SCAN+rVV10 relaxation, 6 runs (spin-polarised): from 2.4 min (12 atoms, 40 k-points, 3 steps) to 23 min (12 atoms, 96 k-points, 13 steps) on 16 vCPUs (Intel Xeon), summing to 60 min.", "r²SCAN+rVV10 relaxation (24 atoms, 24 k-points, spin-polarised, 11 steps): 39 min on 32 vCPUs (Intel Xeon).", "r²SCAN+rVV10 single point (12 atoms, 48 k-points, light settings): 23 s on 4 vCPUs (Intel Xeon).", "r²SCAN+rVV10 single point, 9 runs (24 atoms, spin-polarised, light settings): from 46 s to 69 s (both of those: 24 k-points) on 16 vCPUs (Intel Xeon), summing to 8.8 min.", "r²SCAN+rVV10 single point, with its SCF unconverged (24 atoms, 24 k-points, spin-polarised, light settings): 2.4 min on 16 vCPUs (AMD EPYC).", "r²SCAN+rVV10 relaxation, 2 runs (24 atoms, 24 k-points, spin-polarised): 4.6 min (10 steps) and 9.6 min (9 steps) on 16 vCPUs (Intel Xeon).", "r²SCAN+rVV10 relaxation, stopped by an error (24 atoms, 24 k-points, spin-polarised): 9.7 min on 16 vCPUs (Intel Xeon).", "r²SCAN+rVV10 single point with band energies, 4 runs (24 atoms, 48 k-points, bands at 76 k-points, spin-polarised): 7.8 to 25 min each on 16 vCPUs (Intel Xeon), summing to 66 min.", "r²SCAN+rVV10 single point with band energies (24 atoms, 48 k-points, bands at 76 k-points, spin-polarised): 13 min on 32 vCPUs (Intel Xeon).", "Together these used 104 vCPU-hours."]}}